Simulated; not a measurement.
{"series": "Wet etching by HF, with 4 further water molecules: Si–NHSiH₃, with OH or F on the centre", "what_changes": "the number of F groups on the centre", "about": "These values are gathered from the members' own records, and the series may have further members that aren't given here. A pair of members is compared in the methods that have both. The methods disagree on it if two put it in opposite orders, each by more than any stated margin, and it's otherwise too close to tell if one is within that margin. Signs are counted likewise. A percentage is null where the mean size is within the margin. Agreement between methods doesn't show that they're right.", "quantities": [{"quantity": "the free-energy barrier at 25 °C, in kJ/mol, as the largest rise from the separate reactants, their complex or an intermediate", "methods_and_checks": ["Each cluster is a free molecule, whose name gives the bond that breaks after a dash, or as atoms 1 and 2 of its SMILES, and one step's rate isn't a film's etch rate. The functionals' values are def2-TZVPD single points by PySCF 2.15.1, in SMD water unless another continuum is named, on B3LYP-D4's structures, which a learned potential proposed, and with B3LYP-D4's vibrations. Any CCSD(T) is Psi4 1.11's DLPNO, with MP2's correction to the basis limit and ωB97M-V's solvation. The separate reactants are the cluster alone, and the etchant with its waters, each at 1 mol/L but for water, which is pure. Every method's barrier is along the path whose top is the lowest found by ωB97M-V, though it may start from a minimum beside that path, and every method's highest free energy is on that same path, which needn't be the lowest by the other methods. These calculations missed their check against measurements. ωB97M-V's barriers are 13 kJ/mol (17%) off on average for molecules in water, and order 49 of 53 clearly different pairs rightly, but its differences are about as far off as the measured ones are large. Against films' etch rates it's 27 kJ/mol (30%) off for Si, Ge and their compounds, and 44 (54%) too low for metals' oxides. It orders only 24 of 35 clear pairs of films rightly, and wrongly makes nitride faster than silica in dilute HF, and Ge slower than Si in H₂O₂."], "members": [{"member": "Si(OH)₃–NHSiH₃", "note": "Associative.", "ωB97M-V": 50.5, "PBE0-D3(BJ)": 55.2, "ωB97M-V in C-PCM": 53.4}, {"member": "SiF₃–NHSiH₃", "note": "Associative.", "ωB97M-V": 45.9, "PBE0-D3(BJ)": 40.8, "r²SCAN-D4": 41.3, "LC-ωPBE-D3(BJ)": 48.9, "CCSD(T)": 46.9, "ωB97M-V in C-PCM": 52.2}]}, {"quantity": "the path's highest free energy above the separate reactants at 25 °C, in kJ/mol", "methods_and_checks": ["Each cluster is a free molecule, whose name gives the bond that breaks after a dash, or as atoms 1 and 2 of its SMILES, and one step's rate isn't a film's etch rate. The functionals' values are def2-TZVPD single points by PySCF 2.15.1, in SMD water unless another continuum is named, on B3LYP-D4's structures, which a learned potential proposed, and with B3LYP-D4's vibrations. Any CCSD(T) is Psi4 1.11's DLPNO, with MP2's correction to the basis limit and ωB97M-V's solvation. The separate reactants are the cluster alone, and the etchant with its waters, each at 1 mol/L but for water, which is pure. Every method's barrier is along the path whose top is the lowest found by ωB97M-V, though it may start from a minimum beside that path, and every method's highest free energy is on that same path, which needn't be the lowest by the other methods. These calculations missed their check against measurements. ωB97M-V's barriers are 13 kJ/mol (17%) off on average for molecules in water, and order 49 of 53 clearly different pairs rightly, but its differences are about as far off as the measured ones are large. Against films' etch rates it's 27 kJ/mol (30%) off for Si, Ge and their compounds, and 44 (54%) too low for metals' oxides. It orders only 24 of 35 clear pairs of films rightly, and wrongly makes nitride faster than silica in dilute HF, and Ge slower than Si in H₂O₂."], "members": [{"member": "Si(OH)₃–NHSiH₃", "ωB97M-V": 50.5, "PBE0-D3(BJ)": 55.2, "ωB97M-V in C-PCM": 53.4}, {"member": "SiF₃–NHSiH₃", "ωB97M-V": 29.2, "PBE0-D3(BJ)": 33.3, "r²SCAN-D4": 25.9, "LC-ωPBE-D3(BJ)": 34.1, "CCSD(T)": 36.9, "ωB97M-V in C-PCM": 38.1}]}, {"quantity": "the free energy of the whole reaction with the neutral reagent, between separate molecules with no explicit water at 25 °C, in kJ/mol", "methods_and_checks": ["Each cluster is a free molecule, whose name gives the bond that breaks after a dash, or as atoms 1 and 2 of its SMILES, and one step's rate isn't a film's etch rate. The functionals' values are def2-TZVPD single points by PySCF 2.15.1, in SMD water unless another continuum is named, on B3LYP-D4's structures, which a learned potential proposed, and with B3LYP-D4's vibrations. Any CCSD(T) is Psi4 1.11's DLPNO, with MP2's correction to the basis limit and ωB97M-V's solvation. The separate reactants are the cluster alone, and the etchant with its waters, each at 1 mol/L but for water, which is pure.", "Against eight measured equilibria, ωB97M-V's net reactions are 28 kJ/mol (109%) too favourable for the four in which HF replaces a borate's OH, and 6 (47%) off on average for the rest.", "Against the NBS tables (Wagman et al., J. Phys. Chem. Ref. Data 11, Suppl. 2, 1982), ωB97M-V in SMD hydrates a lone HF 14 kJ/mol (43%) too weakly, and a water 4 kJ/mol (16%) too strongly, which by itself makes the side with HF too high."], "members": [{"member": "Si(OH)₃–NHSiH₃", "ωB97M-V": -71.6, "PBE0-D3(BJ)": -68.0, "r²SCAN-D4": -76.7, "LC-ωPBE-D3(BJ)": -66.6, "CCSD(T)": -71.5, "ωB97M-V in C-PCM": -73.3}, {"member": "SiF₃–NHSiH₃", "ωB97M-V": -42.2, "PBE0-D3(BJ)": -39.2, "r²SCAN-D4": -49.1, "LC-ωPBE-D3(BJ)": -36.0, "CCSD(T)": -45.0, "ωB97M-V in C-PCM": -45.2}], "agreement": {"margin": 4.0, "all methods": {"on_each_member's_sign": {"agree": 2, "disagree": 0}, "on_each_pair's_order": {"agree": 1, "disagree": 0}}, "PBE0-D3(BJ) against ωB97M-V": {"on_each_member's_sign": {"agree": 2, "disagree": 0}, "on_each_pair's_order": {"agree": 1, "disagree": 0}, "mean_difference": 3.3, "mean_absolute_difference_as_percent_of_the_mean_size": 5.8, "mean_absolute_difference_in_changes_between_members_as_percent_of_their_mean_size": 2.0}, "r²SCAN-D4 against ωB97M-V": {"on_each_member's_sign": {"agree": 2, "disagree": 0}, "on_each_pair's_order": {"agree": 1, "disagree": 0}, "mean_difference": -6.0, "mean_absolute_difference_as_percent_of_the_mean_size": 10.5, "mean_absolute_difference_in_changes_between_members_as_percent_of_their_mean_size": 6.1}, "LC-ωPBE-D3(BJ) against ωB97M-V": {"on_each_member's_sign": {"agree": 2, "disagree": 0}, "on_each_pair's_order": {"agree": 1, "disagree": 0}, "mean_difference": 5.6, "mean_absolute_difference_as_percent_of_the_mean_size": 9.8, "mean_absolute_difference_in_changes_between_members_as_percent_of_their_mean_size": 4.1}, "CCSD(T) against ωB97M-V": {"on_each_member's_sign": {"agree": 2, "disagree": 0}, "on_each_pair's_order": {"agree": 1, "disagree": 0}, "mean_difference": -1.35, "mean_absolute_difference_as_percent_of_the_mean_size": 2.5, "mean_absolute_difference_in_changes_between_members_as_percent_of_their_mean_size": 9.9}, "ωB97M-V in C-PCM against ωB97M-V": {"on_each_member's_sign": {"agree": 2, "disagree": 0}, "on_each_pair's_order": {"agree": 1, "disagree": 0}, "mean_difference": -2.35, "mean_absolute_difference_as_percent_of_the_mean_size": 4.1, "mean_absolute_difference_in_changes_between_members_as_percent_of_their_mean_size": 4.4}}}]}